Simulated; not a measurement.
{"formula": "VSe3", "space_group": "P2_1/m", "property": "lattice thermal conductivity", "of": {"temperature_K": 300}, "method": {"name": "the phonons' Boltzmann equation with three-phonon, four-phonon and isotope scattering but none by electrons or spins, and wave-like tunnelling between branches, on forces from r²SCAN+rVV10", "program": "The DFT code, phono3py 4.13 and FourPhonon 1.3, with our own scripts for the force constants", "known_error": "In our test on six metals, against the lattice's part in published calculations that have the electrons' scattering, three came within 15% and three were about 2 to 4 times too high, and four carbides and nitrides that we checked for their high values were 4 to 9 times too high."}, "notes": ["The conductivity is a mean over directions, for the perfect lattice as it is at 0 K, whether or not that survives to this temperature.", "The force constants were fitted to the forces in 46 randomly displaced supercells, without the long-range forces of Born charges, which need a gap.", "Across weak bonds the value is the least sure: in three layered crystals, other random supercells moved it by 11 to 24%, and the ratio of the best direction to the worst by up to 37%.", "The strongest bonds set the cubic forces' share, which says little of a loosely held atom.", "The carriers' medians are weighted by the heat that each mode carries, and that of the free path needn't be the product of the other two. These medians follow whichever modes still carry the heat, so more scattering can raise them.", "The carriers' speed along a direction is only its part that way, and the figures that name no direction are of the mean.", "Branches are counted from the lowest at each wavevector.", "The phonons' mesh has 425 wavevectors, and a listed mode's share of the heat is that of all its equivalent wavevectors together. The modes nearest Γ also stand for the longer waves that the mesh misses, so their shares, and those of the lowest frequencies, depend on the mesh.", "Tunnelling between branches is in the conductivity, and is left out of the shares of the heat and of the medians.", "An element's sites are numbered in the order in which the structure lists them.", "The heat capacity and the diffusivity too are the vibrations' alone.", "The supercells' electrons are smeared by 0.2 eV, which weakens any anomaly that comes from the Fermi surface.", "Wavevectors q are in the reciprocal axes of the conventional cell.", "The remaining notes are on the crystal's structure and ground state.", "A non-collinear magnetic order, of which none was calculated, may be lower.", "Without a U, r²SCAN+rVV10 can turn an insulating sulfide or selenide with moments into a metal, as r²SCAN did GaV₄S₈ in our tests, though most such metals had no gap in HSE06 either.", "r²SCAN+rVV10 can give a metal moments that are too large, or that the real one lacks, and can choose the wrong order."], "caution": "Some of these results are doubtful; see the notes after them.", "structure": {"cell": {"a": 10.049, "b": 3.452, "c": 10.523, "beta": 107.21}, "sites": [["V", "2e", 0.0192, 0.25, 0.3222], ["V", "2e", 0.3596, 0.25, 0.7689], ["Se", "2e", 0.1209, 0.25, 0.5908], ["Se", "2e", 0.4434, 0.25, 0.1359], ["Se", "2e", 0.5494, 0.25, 0.3656], ["Se", "2e", 0.7718, 0.25, 0.1417], ["Se", "2e", 0.7829, 0.25, 0.6432], ["Se", "2e", 0.9445, 0.25, 0.8483]], "relaxed_in": "r²SCAN+rVV10", "starting_structure": "a guess, made by putting other elements into another crystal's structure, and relaxing or resizing it with learned potentials"}, "values": {"conductivity_W_per_m_K": 3.4, "conductivity_by_axis_W_per_m_K": {"a": 0.86, "b": 8.1, "c": 1.1}, "principal_conductivities_W_per_m_K": [0.79, 1.3, 8.1], "isotopically_pure_conductivity_W_per_m_K": 3.5, "conductivity_in_100_nm_grains_W_per_m_K": 2.4, "conductivity_by_axis_within_one_100_nm_grain_W_per_m_K": {"a": 0.5, "b": 6.0, "c": 0.57}, "frequency_below_which_heat_is_carried_in_100_nm_grains_cm-1": {"50%": 50, "90%": 113}, "percent_of_heat_by_the_lowest_three_branches_in_100_nm_grains": 44, "lattice_thermal_diffusivity_mm2_per_s": 1.9, "isochoric_heat_capacity_MJ_per_m3_K": 1.78, "heat_carriers": {"median_free_path_nm": 36, "median_speed_km_per_s": 1.9, "median_lifetime_ps": 14, "percent_of_heat_capacity_that_carries_half_the_heat": 1.4}, "heat_carriers_along_the_best_direction": {"median_speed_km_per_s": 1.8, "median_lifetime_ps": 13, "percent_of_heat_capacity_that_carries_half_the_heat": 1.8}, "heat_carriers_along_the_worst_direction": {"median_speed_km_per_s": 1.1, "median_lifetime_ps": 41, "percent_of_heat_capacity_that_carries_half_the_heat": 0.09}, "frequency_below_which_heat_is_carried_cm-1": {"50%": 42, "90%": 108}, "percent_of_heat_by_frequency_cm-1": {"0 to 20": 18, "20 to 40": 30, "40 to 60": 21, "60 to 80": 8, "80 to 100": 10, "100 to 120": 8, "over 120": 4}, "percent_of_heat_by_branch": {"1": 20, "2": 16, "3": 20, "4": 10, "5": 6, "6": 3, "7 to 48": 26}, "modes_that_carry_the_most_heat": [{"branch": 3, "at": "q = (0, 1/17, 0)", "equivalent_wavevectors": 2, "frequency_cm-1": 24, "speed_km_per_s": 4.2, "lifetime_ps": 48, "percent_of_heat": 2.4}, {"branch": 3, "at": "q = (0, 1/17, 1/5)", "equivalent_wavevectors": 4, "frequency_cm-1": 27, "speed_km_per_s": 3.4, "lifetime_ps": 36, "percent_of_heat": 2.3}, {"branch": 3, "at": "q = (1/5, 1/17, 0)", "equivalent_wavevectors": 4, "frequency_cm-1": 29, "speed_km_per_s": 3.5, "lifetime_ps": 29, "percent_of_heat": 2.1}, {"branch": 3, "at": "q = (1/5, 1/17, −1/5)", "equivalent_wavevectors": 4, "frequency_cm-1": 29, "speed_km_per_s": 3.4, "lifetime_ps": 29, "percent_of_heat": 1.8}, {"branch": 1, "at": "q = (1/5, 0, 0)", "equivalent_wavevectors": 2, "frequency_cm-1": 12, "speed_km_per_s": 2.4, "lifetime_ps": 76, "percent_of_heat": 1.6}, {"branch": 2, "at": "q = (0, 1/17, 0)", "equivalent_wavevectors": 2, "frequency_cm-1": 12, "speed_km_per_s": 2.2, "lifetime_ps": 100, "percent_of_heat": 1.4}, {"branch": 1, "at": "q = (1/5, 0, −1/5)", "equivalent_wavevectors": 2, "frequency_cm-1": 12, "speed_km_per_s": 2.4, "lifetime_ps": 69, "percent_of_heat": 1.4}, {"branch": 3, "at": "q = (0, 0, 1/5)", "equivalent_wavevectors": 2, "frequency_cm-1": 21, "speed_km_per_s": 3.0, "lifetime_ps": 44, "percent_of_heat": 1.3}], "heat_capacity_weighted_anharmonic_linewidth_percent_of_frequency": 2.0, "cubic_forces_at_classical_thermal_displacements_percent_of_harmonic": 19, "four_phonon_percent_of_heat_carrying_phonons_scattering": 7, "tunnelling_percent_of_conductivity": 4}, "ground_state": {"method": "r²SCAN+rVV10", "program": "dft", "energy_above_hull_meV_per_atom": 48, "magnetic_order": "antiferromagnetic"}, "notes_on_the_results": {"notes": ["The direction of the lowest principal value lies 21° from a.", "The forces are those of the antiferromagnetic state that was calculated, at 0 K. Its spins then have less symmetry than the crystal, so the fit averages the force constants over their domains, and misses the harmonic forces by 2.1%. Heat that the spins carry is left out, and so is their scattering of phonons. That scattering would lower the lattice's part, above all where the spins are disordered.", "In r²SCAN+rVV10 the crystal has no gap, or one of under 0.1 eV. Heat that electrons carry, which is most of a good metal's, is left out, and so is their scattering of phonons. In our test, InAs, InSb and black phosphorus, whose calculated gaps are under 0.1 eV, came within 13% of their measured conductivities. Cu, TiC and θ-TaN came within 15% of the lattice's part in published calculations that have that scattering, but W was 4 times as high. Al was about 2 to 3.5 times as high as published even without it. TiN, HfN, TaC and NbC, which were checked for their high values, were 4 to 9 times as high as published lattice parts.", "The conductivity would be 9% higher without four-phonon scattering, and 6% lower in the relaxation-time approximation.", "Our own correction for the longest sound waves, which phono3py's mesh samples poorly, gives 11% of the conductivity.", "The grains' walls are taken to scatter every phonon. The conductivity in grains includes 0.12 W/(m K) of tunnelling, which was calculated again with the walls' scattering added to the modes' widths. The values by axis within one grain include tunnelling.", "Tunnelling isn't calculated again for the mean values without four-phonon scattering and with one isotope of each element, but is held at 0.12 W/(m K).", "By the fitted force constants, the lowest optical mode at Γ is 35 cm⁻¹, with 86% of its kinetic energy on Se (23% on Se2 and 19% on Se6) and 14% on V; and the lowest mode of the waves that double the cell, at q = (0, 0, 1/2), is 12 cm⁻¹, moving the atoms mostly along a, with 82% of its kinetic energy on Se (15% on Se5 and 14% on Se1) and 18% on V. Under 40 cm⁻¹ the fit can be off by tens of cm⁻¹, and can hide a weak instability. A mode can be low because its atoms are heavy, so these shares needn't show which atom is held most loosely.", "A separate calculation of its harmonic spectrum, by frozen waves, found no imaginary mode at its own wavevectors.", "The remaining notes are on the crystal's structure and ground state.", "In its magnetic order, a distortion shifts atoms by up to 0.01 Å, which is averaged out in the structure that is given."]}, "run_times": {"this_property": ["Drawing of randomly displaced supercells: 2 s on 4 vCPUs (Intel Xeon).", "r²SCAN+rVV10 single point, 50 runs (spin-polarised): from 2.5 min (96 atoms, 12 k-points) to 12 min (160 atoms, 18 k-points) on 16 vCPUs, summing to 4.3 h.", "phono3py and FourPhonon, phonon Boltzmann transport with three-phonon scattering and randomly sampled four-phonon processes, after a fit of force constants to given forces (16 atoms, 425 three-phonon q-points): 4.3 min on 16 vCPUs (AMD EPYC).", "Together these used 70 vCPU-hours."]}}